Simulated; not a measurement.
{"defect": "a vacancy of O", "place": "3.2 Å into the amorphous HfO₂ from interface 1, monolayer WSe₂ under amorphous HfO₂", "stack": "amorphous HfO₂ on monolayer WSe₂", "series": ["the O vacancy in a stack of amorphous HfO₂ on monolayer WSe₂, by its depth at interface 1, monolayer WSe₂ under amorphous HfO₂"], "model": "The clean cell has 210 atoms and is 13.2 × 11.4 Å in the plane. It repeats 6 Å of monolayer WSe₂ and 14 Å of amorphous HfO₂, with no vacuum. The periodic stack alternates unstrained monolayer WSe₂ with amorphous HfO₂, whose outermost O atoms are 12 Å apart, across van der Waals gaps. Two Se atoms have weak bonds, of 3.2 and 3.3 Å, to exposed Hf. The oxide's faces have 2.7 hydroxyl groups per nm². The oxide was melted and quenched alone, between flat walls, on the learned potential NEP89, and then annealed on the learned potential PET-MAD, while a restraint kept the film from polarising along the normal. This one was chosen from 8 that r²SCAN+rVV10 relaxed, by their energies, gaps, built-in fields and odd coordinations. r²SCAN+rVV10 aged it by keeping whichever of 126 local disturbances lowered it, and relaxed its atoms and its period. It is one model of many possible local structures.", "method": "Plane-wave PAW DFT in our DFT code, with waves that fade out about a cutoff of 510 eV and end at 561, the one k-point (¼, ¼, ¼) and 0.01 eV of Gaussian smearing. The meta-GGA r²SCAN and the screened hybrid HSE06 each relaxed all the atoms, at a fixed lattice. In this stack r²SCAN has rVV10 and HSE06 has D3(BJ), and the others have no dispersion. In the model that corrects for periodic images, the sheet has its bulk crystal's permittivities over one layer's spacing, and a further 0.6 Å of vacuum, with smoothed edges, parts it from the insulator on each side. That width was fitted to the far atoms' potentials in 58 charged states of such stacks with glasses, and in five with h-BN. The learned potential PET-MAD, which knows no charge, relaxed 34 starts near this site and proposed 6 forms. Rough neutral single points, and then the relaxed states' orbitals, suggested which charges could be stable with the Fermi level between about -1.6 and 3.2 eV on HSE06's scale below. No charge past ±4 was tried, nor past ±2 in a cell that differs from the clean one only by an O atom or an added H. r²SCAN relaxed the likeliest forms, and some that were built by rule, with the charge +2, +1 or 0. In each charge that it held, it also relaxed any new form among the lowest two that another learned potential found from those forms and 32 or more distortions. That search had two rounds, whose starts and forms are counted together, repeats included. The second had more and other distortions, and handed up to twice as many forms to r²SCAN. HSE06 relaxed the lowest of them and further starts, with the charge +2, +1 or 0. Each charge's lowest state was then solved again, in every functional, with a free spin and a search for lower electronic states. A charge counts only if it stays at the defect. Its periodic images are removed by this study's own solution of Komsa and Pasquarello's model, with a Gaussian charge and a fitted dipole between layers of calculated permittivity, lined up at the far atoms. As a check, HSE06 relaxed each state again in a cell of twice the area, without that search. A layer's band edges are calculated apart, in the same functional on a k-mesh, and lined up by the potential at its inner atoms. They are the bulk material's, and lack a thin layer's confinement, though a monolayer's are those of the lone sheet. A crystal's have r²SCAN's shift from spin–orbit coupling, which nothing else has, and a glass's lie in the tails of its bands. No energy has vibrations or temperature.", "known_errors": "Against 10 measured levels of dangling bonds at Si and SiC under SiO₂, HSE06 was 0.58 eV off on average (28% of the gap). That failed our check, as it did no better between like cases than predicting no change. On Si its +1/0 levels were on average 0.31 eV too low (28%), and its 0/−1 levels 0.13 eV too high (12%). On SiC those of a C adatom over a second-layer C, which may not be the measured centre, were 2.01 eV too high (62%). Against 46 measured levels of main-group defects in bulk crystals, placed in the middle of such stacks' channels, HSE06 gave a value for 43, and was 0.13 eV off on average (7% of the gap). That missed our marks, but beat predicting no change between like cases. Against 24 measured levels of transition metals placed likewise, HSE06 was 0.18 eV off on average (13% of the gap). That passed our check. Against 9 measured levels in insulators, which are less surely assigned, HSE06 gave a value for 7, and was 0.54 eV off on average (8% of the insulator's calculated gap), mostly too low. That missed our marks, but beat predicting no change between like cases. Against 36 measured valence offsets at insulators, HSE06 was 0.73 eV off on average (36% of their size), mostly too low. That missed our marks, but beat predicting no change between like cases. HSE06's isotropic hyperfine couplings were a median of 22% from 9 measured ones. That missed our marks, but beat predicting no change between like cases. A 4×4 k-mesh moved r²SCAN's formation energies of seven defects by up to 0.03 eV (about 1%) in a stack on Si that is 12 Å wide, and a Si vacancy's by 0.18 eV (about 5%) in one of 11 Å. The search for forms had one round unless the method says two, and it can miss a lower one, above all in a glass. After one round, a harder search put some charge over 0.1 eV lower in r²SCAN in 18 of 70 random defects, by 0.55 eV on average (19% of those formation energies) and up to 1.3. After two, a third round did so in 8 of 50 others, by 0.47 eV on average (23% of those formation energies) and up to 1.0. A state with fewer than two unpaired electrons had our DFT code's light search for lower electronic states, and its standard one lowered none of 180 such states. In 139 defects, VASP's r²SCAN levels on the same structures differed by 0.02 eV on average (0.8% of the first layer's HSE06 gap).", "notes": ["In r²SCAN charge +2 lies 0.88 eV lower, by its relaxation alone, once the defect has moved to a site nearby, which isn't counted here.", "In HSE06's charge +2, +1 and 0 a neighbouring O has moved into the vacant site and left its own, which makes another defect.", "No vacancy was annealed. An ionic glass can close up around an ionised one, so charge +2 may reach lower forms, which would raise its levels. In two bulk cells of amorphous IGZO, anneals gained 0.5 to 0.9 eV, though much of that may have been the glass's own ageing.", "The defect may have further levels in its own layer's wider gap, since a charge whose orbital lies in the bands of monolayer WSe₂ can't be kept on it here."], "conventions": "Edges, levels and orbitals count from each functional's own valence edge of monolayer WSe₂, where that layer comes nearest to the defect. A formation energy has the Fermi level there, and exchanges atoms with O₂ molecules. Atoms keep their numbers in the clean stack. The near atoms' places count from the defect's centre, with z across the layers. Each is at its periodic image nearest that, so a bond may cross the cell's edge. An IAO charge is an atom's charge in our DFT code's intrinsic atomic orbitals. A distortion leaves out any shift of the whole sheet against the film.", "the_site_in_the_clean_stack_in_HSE06": {"atoms": [{"atom": "O136", "bonds_angstrom": ["Hf 1.996", "Hf 2.031", "Hf 2.207"], "bond_angles_degrees": [98.9, 113.1, 126.5], "iao_charge": -0.73}], "distances_between_its_neighbours_angstrom": [3.2, 3.54, 3.6]}, "band_edges_eV": {"HSE06": {"monolayer WSe₂": {"valence": 0.0, "conduction": 1.75}, "amorphous HfO₂": {"valence": -2.35, "conduction": 3.2}}, "HISS": {"monolayer WSe₂": {"valence": 0.0, "conduction": 1.82}, "amorphous HfO₂": {"valence": -2.88, "conduction": 3.47}}, "TASK": {"monolayer WSe₂": {"valence": 0.0, "conduction": 1.49}, "amorphous HfO₂": {"valence": -1.86, "conduction": 3.45}}, "r²SCAN": {"monolayer WSe₂": {"valence": 0.0, "conduction": 1.41}, "amorphous HfO₂": {"valence": -1.81, "conduction": 2.61}}}, "lowest held charges as the Fermi level rises through the gap of monolayer WSe₂": {"HSE06": ["+2", "+1", "0"], "HISS": ["+2", "+1"], "TASK": ["+2"], "r²SCAN": ["+2", "+1"]}, "charge_transition_levels": [{"charges": "+2/+1", "eV": {"HSE06": 1.39, "HISS": 1.45, "TASK": 1.51, "r²SCAN": 1.12}, "against monolayer WSe₂": {"in the gap": ["HSE06", "HISS", "r²SCAN"], "over the conduction edge": ["TASK"]}, "in_HSE06": {"both_charges_can_be_the_lowest": true, "from the edges of monolayer WSe₂, eV": {"over_valence": 1.39, "under_conduction": 0.36}, "from the edges of amorphous HfO₂, eV": {"over_valence": 3.74, "under_conduction": 1.82}, "eV in a cell of twice the area": 1.24}}, {"charges": "+1/0", "eV": {"HSE06": 1.7, "HISS": 1.86, "TASK": 1.97, "r²SCAN": 1.43}, "against monolayer WSe₂": {"in the gap": ["HSE06"], "over the conduction edge": ["HISS", "TASK", "r²SCAN"]}, "in_HSE06": {"both_charges_can_be_the_lowest": true, "from the edges of monolayer WSe₂, eV": {"over_valence": 1.7, "under_conduction": 0.05}, "from the edges of amorphous HfO₂, eV": {"over_valence": 4.05, "under_conduction": 1.51}, "at the fixed atoms of charge 0": {"relaxation_energy_eV": 0.67}, "eV in a cell of twice the area": 1.72}}], "U = E(q+1) + E(q−1) − 2E(q), in eV, by q": {"+1": {"HSE06": 0.31, "HISS": 0.41, "TASK": 0.45, "r²SCAN": 0.31}}, "charge_states": [{"charge": "+2", "formation_energy_eV": {"HSE06": 2.94, "HISS": 2.88, "r²SCAN": 3.53}, "in_HSE06": {"net_spin_moment_mu_B": 0, "atoms": [{"atom": "Hf94", "bonds_angstrom": {"O185": 1.982, "O150": 1.99, "O132": 1.998, "O128": 2.093, "Se7": 3.001}, "iao_charge": 1.5, "iao_charge_in_the_clean_stack": 1.53}, {"atom": "Hf58", "bonds_angstrom": {"O176": 2.079, "O151": 2.082, "O152": 2.145, "O145": 2.171, "O157": 2.235, "O101": 2.254, "O150": 2.284}, "iao_charge": 1.58, "iao_charge_in_the_clean_stack": 1.53}, {"atom": "Hf63", "bonds_angstrom": {"O194": 1.995, "O143": 2.027, "O188": 2.091, "O150": 2.129, "O101": 2.139, "O165": 2.168}, "iao_charge": 1.56, "iao_charge_in_the_clean_stack": 1.57}, {"atom": "Hf80", "bonds_angstrom": {"O167": 1.978, "O156": 1.987, "O175": 2.053, "O143": 2.168, "O134": 2.189, "O163": 2.296}, "iao_charge": 1.55, "iao_charge_in_the_clean_stack": 1.56}, {"atom": "O194", "bonds_angstrom": {"Hf63": 1.995, "Hf52": 2.073, "Hf86": 2.127}, "bond_angles_degrees": [108.4, 110.7, 140.3], "iao_charge": -0.72, "iao_charge_in_the_clean_stack": -0.79}], "distances_across_the_defect_angstrom": {"Hf58–Hf63": 3.46, "Hf94–Hf58": 3.75, "Hf94–Hf63": 3.79}, "new_bonds_angstrom": {"Se7–Hf94": 3.0, "Hf58–O150": 2.28}, "broken_bonds_angstrom": {"Hf80–O194": 2.96}, "largest_move_of_a_host_atom_angstrom": {"within 5 Å": 1.86, "beyond": 0.15}, "included_correction_for_periodic_images_eV": 0.16, "near_atoms_angstrom": {"O150": [0.14, 0.16, -0.72], "Hf58": [1.45, 0.47, 1.12], "Hf63": [-0.9, 2.01, -0.9], "Hf94": [0.28, -1.46, -1.86], "O152": [0.45, -1.05, 2.27], "O101": [0.66, 2.48, 0.48], "O143": [-2.62, 0.97, -0.59], "O128": [-1.73, -1.9, -1.51], "O163": [-2.58, -0.69, 1.35], "O132": [2.21, -1.67, -1.39], "O176": [2.99, 0.81, -0.23], "O145": [0.44, 1.46, 2.77], "O157": [2.61, -1.44, 1.25], "O185": [0.25, -3.16, -0.84], "Hf82": [-1.43, -1.61, 2.65], "Hf57": [-3.37, -0.98, -0.66], "O194": [-1.55, 3.38, 0.4], "O156": [-2.09, 1.88, 2.6], "O188": [0.39, 3.35, -1.86], "Hf52": [-0.57, 3.18, 2.22], "O151": [2.92, 1.43, 2.24], "Hf80": [-3.54, 1.39, 1.33], "O165": [-2.25, 3.26, -2.04], "O134": [-4.98, -0.03, 0.49], "Se7": [-0.39, -2.19, -4.7], "O175": [-4.04, 3.33, 0.86], "Hf86": [-2.85, 4.71, -0.62], "O167": [-5.0, 1.3, 2.66]}}, "change of HSE06's formation energy in a cell of twice the area, eV": 0.12}, {"charge": "+1", "formation_energy_eV": {"HSE06": 4.33, "HISS": 4.33, "r²SCAN": 4.66}, "in_HSE06": {"net_spin_moment_mu_B": 1, "atoms": [{"atom": "Hf94", "bonds_angstrom": {"O150": 1.997, "O132": 2.008, "O185": 2.043, "O128": 2.098, "Se7": 3.123}, "iao_charge": 1.31, "iao_charge_in_the_clean_stack": 1.53}, {"atom": "Hf58", "bonds_angstrom": {"O176": 2.076, "O151": 2.098, "O152": 2.151, "O145": 2.156, "O150": 2.216, "O157": 2.23, "O101": 2.323}, "iao_charge": 1.58, "iao_charge_in_the_clean_stack": 1.53}, {"atom": "Hf63", "bonds_angstrom": {"O194": 1.994, "O143": 2.033, "O188": 2.095, "O150": 2.11, "O101": 2.156, "O165": 2.171}, "iao_charge": 1.54, "iao_charge_in_the_clean_stack": 1.57}], "distances_across_the_defect_angstrom": {"Hf58–Hf63": 3.49, "Hf94–Hf58": 3.67, "Hf94–Hf63": 3.74}, "new_bonds_angstrom": {"Hf58–O150": 2.22}, "largest_move_of_a_host_atom_angstrom": {"within 5 Å": 1.92, "beyond": 0.17}, "hirshfeld_spins": {"Hf94": 0.35, "W6": 0.1, "W35": 0.09, "W20": 0.08}, "hyperfine_couplings_MHz": [{"atom": "Se7", "isotope": "Se-77", "isotropic": 485.4, "principal_values": [452.8, 494.0, 509.6]}, {"atom": "Se21", "isotope": "Se-77", "isotropic": 424.2, "principal_values": [398.1, 432.2, 442.2]}, {"atom": "Hf94", "isotope": "Hf-177", "isotropic": 413.0, "principal_values": [401.0, 407.2, 430.9]}, {"atom": "Hf63", "isotope": "Hf-177", "isotropic": 16.1, "principal_values": [14.6, 15.0, 18.7]}], "localised_orbitals": [{"eV": 1.12, "spin": "up", "filling": 1.0, "share_on_the_near_atoms": 0.38, "largest_shares": {"Hf94": 0.28, "W6": 0.07, "Se7": 0.07, "Se21": 0.06}}], "included_correction_for_periodic_images_eV": 0.07, "near_atoms_angstrom": {"O150": [0.18, 0.23, -0.65], "Hf58": [1.48, 0.48, 1.13], "Hf94": [0.33, -1.39, -1.81], "Hf63": [-0.88, 2.03, -0.91], "O152": [0.47, -1.02, 2.3], "O101": [0.69, 2.56, 0.47], "O143": [-2.59, 0.98, -0.59], "O128": [-1.67, -1.87, -1.43], "O163": [-2.56, -0.67, 1.37], "O132": [2.27, -1.61, -1.33], "O176": [3.02, 0.84, -0.21], "O145": [0.48, 1.5, 2.75], "O157": [2.63, -1.43, 1.28], "O185": [0.33, -3.24, -0.94], "Hf82": [-1.41, -1.6, 2.66], "Hf57": [-3.34, -0.97, -0.64], "O194": [-1.59, 3.33, 0.43], "O188": [0.39, 3.39, -1.86], "O151": [2.96, 1.44, 2.26], "O165": [-2.25, 3.3, -2.03], "Se7": [-0.48, -2.23, -4.7]}}, "change of HSE06's formation energy in a cell of twice the area, eV": -0.02}, {"charge": "0", "formation_energy_eV": {"HSE06": 6.03, "HISS": 6.19, "r²SCAN": 6.08}, "in_HSE06": {"net_spin_moment_mu_B": 0, "atoms": [{"atom": "Hf94", "bonds_angstrom": {"O150": 2.011, "O132": 2.024, "O185": 2.085, "O128": 2.095}, "bond_angles_degrees": [75.0, 82.3, 95.3, 98.8, 140.8, 156.6], "iao_charge": 0.96, "iao_charge_in_the_clean_stack": 1.53}, {"atom": "Hf58", "bonds_angstrom": {"O176": 2.079, "O157": 2.125, "O152": 2.164, "O145": 2.172, "O150": 2.182, "O151": 2.183, "O101": 2.717}, "iao_charge": 1.51, "iao_charge_in_the_clean_stack": 1.53}, {"atom": "Hf63", "bonds_angstrom": {"O194": 2.006, "O150": 2.044, "O143": 2.06, "O188": 2.105, "O101": 2.121, "O165": 2.174}, "iao_charge": 1.54, "iao_charge_in_the_clean_stack": 1.57}], "distances_across_the_defect_angstrom": {"Hf94–Hf58": 3.33, "Hf58–Hf63": 3.61, "Hf94–Hf63": 3.78}, "new_bonds_angstrom": {"Hf58–O150": 2.18}, "largest_move_of_a_host_atom_angstrom": {"within 5 Å": 1.87, "beyond": 0.2}, "localised_orbitals": [{"eV": 1.04, "spin": "both", "filling": 1.0, "share_on_the_near_atoms": 0.66, "largest_shares": {"Hf94": 0.36, "Hf73": 0.09, "Hf58": 0.06}}], "included_correction_for_periodic_images_eV": 0.0, "near_atoms_angstrom": {"O150": [0.24, 0.43, -0.68], "Hf58": [1.51, 0.33, 1.09], "Hf94": [0.4, -1.37, -1.54], "Hf63": [-0.87, 2.13, -0.94], "O152": [0.53, -0.96, 2.52], "O128": [-1.62, -1.87, -1.35], "O143": [-2.56, 0.99, -0.65], "O101": [0.63, 2.81, 0.4], "O163": [-2.49, -0.61, 1.37], "O145": [0.56, 1.56, 2.61], "O176": [3.06, 0.82, -0.21], "O132": [2.4, -1.63, -1.35], "O157": [2.69, -1.41, 1.36], "Hf82": [-1.37, -1.59, 2.65], "Hf57": [-3.3, -0.95, -0.62], "O185": [0.39, -3.4, -1.07], "O194": [-1.77, 3.18, 0.52], "O151": [3.04, 1.37, 2.27], "O188": [0.36, 3.53, -1.92], "O165": [-2.28, 3.37, -2.03]}}, "change of HSE06's formation energy in a cell of twice the area, eV": 0.0, "higher_forms_without_the_electronic_search": {"r²SCAN": [{"eV_higher": 0.21, "net_spin_moment_mu_B": 0, "new_bonds_angstrom": {"Hf64–O194": 2.5}, "broken_bonds_angstrom": {"Hf80–O194": 3.34}}]}}], "to_add_to_HSE06's_formation_energies_eV": {"with O from amorphous HfO₂ that is in equilibrium with the element Hf": -5.25}, "agreement_of_the_functionals": {"formation_energies_of_one_sign": "3 of 3"}, "run_times": ["r²SCAN relaxation in our DFT code, 10 runs (209 to 210 atoms): 117 to 1,593 s each on 16 vCPUs (AMD EPYC, Intel Xeon, Intel Xeon 6975P-C).", "search of the defect's forms with the learned potential PET-MAD, 2 runs (209 atoms): 186 to 223 s each on 16 vCPUs (AMD EPYC, Intel Xeon).", "r²SCAN single point with a search for lower states in our DFT code, 4 runs (209 to 210 atoms): 329 to 1,080 s each on 32 vCPUs (AMD EPYC, Intel Xeon).", "r²SCAN rough single points on the proposed forms in our DFT code, 2 runs (209 atoms): 229 to 265 s each on 16 vCPUs (AMD EPYC, Intel Xeon).", "relaxations with a learned potential, and not DFT, 6 runs (209 atoms): 6 to 18 s each on one shared H100.", "HSE06 relaxation in our DFT code, 2 runs (210 to 420 atoms): 37 to 58 s each on one H200.", "HSE06 single point with a search for lower states in our DFT code (210 atoms): 66 s on one H200.", "HSE06 relaxation in our DFT code, 3 runs (209 atoms): 579 to 1,161 s each on 32 vCPUs (AMD EPYC).", "HSE06 single point with a search for lower states in our DFT code, 5 runs (209 atoms): 1,636 to 4,804 s each on 32 vCPUs (AMD EPYC, Intel Xeon).", "HISS single point with a search for lower states in our DFT code, 3 runs (209 atoms): 2,452 to 3,674 s each on 32 vCPUs (AMD EPYC, Intel Xeon).", "HISS single point with a search for lower states in our DFT code (210 atoms): 122 s on one H200.", "TASK single point with a search for lower states in our DFT code, 4 runs (209 to 210 atoms): 364 to 917 s each on 32 vCPUs (AMD EPYC).", "HSE06 relaxation in our DFT code, 3 runs (419 atoms): 104 to 185 s each on one H100."]}